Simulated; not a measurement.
{"formula": "Pt3Al", "space_group": "I4/mcm", "property": "surface energy and work function", "of": {"face": "(0 0 1)", "termination": "half a plane of Pt, with PtAl at 1.97 Å beneath it as cut"}, "method": {"name": "r²SCAN on a slab", "program": "dft", "known_error": "In our r²SCAN tests, work functions were 0.2 eV too low on average and up to 0.7 (37 faces of 16 crystals), and five elements' mean surface energies within 21% of measurement; compounds' are untested."}, "notes": ["The surface stress is rough: in our test on one face of a metal, it went from 0.8 to 1.9 N/m with the mesh and the thickness.", "The cut leaves half of one plane on each side, and a face that ends in a whole plane can have very different values.", "The cut breaks 40.1 Pt–Pt (2.77 to 2.78 Å) and 26.8 Pt–Al (2.55 to 2.99 Å) bonds per nm², for the two new faces together.", "The slab is bare and stoichiometric. A learned potential (PET-OMat) chose its cut and starting positions, from which r²SCAN relaxed it, with its middle held. A reconstruction may have been missed, and no other thickness was tried.", "The values leave out spin–orbit coupling."], "values": {"surface_energy_J_per_m2": 2.27, "work_function_eV": 4.95, "tensile_surface_stress_averaged_over_directions_N_per_m": 1.3, "outer_atoms_move_out_from_slab_middle_A": {"Pt": -0.33}}, "structure": {"cell": {"a": 5.469, "c": 7.894}, "sites": [["Pt", "4a", 0, 0, 0.25], ["Pt", "8h", 0.209, 0.709, 0], ["Al", "4b", 0, 0.5, 0.25]], "relaxed_in": "r²SCAN", "starting_structure": "a calculated one from the Materials Project", "slab": {"atoms": 24, "thickness_A": 11.8, "surface_cell": {"a": 5.47, "b": 5.47, "gamma": 90.0}}}, "ground_state": {"method": "r²SCAN", "program": "dft", "energy_above_hull_meV_per_atom": 0, "magnetic_order": "none"}, "notes_on_the_results": {"notes": ["Another cut of this face gives 2.07 J/m², as the mean of its two sides."]}, "run_times": {"this_property": ["The learned potential PET-OMat, first guess at the structure, which DFT may not use (8 atoms): 8 s on 4 vCPUs (Intel Xeon).", "The learned potential PET-OMat, screening and relaxations of candidate slabs, 3 runs (at most 112 atoms): from 24 s (1 face) to 2.3 min (12 faces) on 16 vCPUs, summing to 3.4 min.", "r²SCAN relaxation in a fixed cell, 5 runs (24 atoms, 49 k-points, cell with vacuum): from 55 s (5 steps) to 2.5 min (7 steps) on 16 vCPUs (AMD EPYC), summing to 8.1 min.", "r²SCAN single point, 5 runs (24 atoms, 100 k-points, cell with vacuum): 19 to 63 s each on 16 vCPUs, summing to 3.4 min.", "r²SCAN single point, 3 runs (8 atoms): from 96 s (1,700 k-points) to 2.5 min (1,500 k-points) on 4 vCPUs (Intel Xeon), summing to 6.1 min.", "Together these used 4.4 vCPU-hours.", "These runs were for 5 cuts of its faces together."]}}